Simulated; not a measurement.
{"formula": "NpI2Br", "space_group": "C2/m", "property": "a calculation that gave no result", "of": {"calculation": "a vacancy", "settings": {"element": "Br"}}, "method": {"name": "a vacancy, for the crystal as relaxed in r²SCAN+rVV10", "program": "dft"}, "notes": ["The remaining notes are on the crystal's structure and ground state.", "A partly filled 5f shell has several states in r²SCAN, and a calculation can end in one that is up to 0.1 eV per atom above the lowest, with another gap and another ranking of the magnetic orders.", "The ground state's moments on neptunium are the spins alone, without the orbital moments that spin–orbit coupling brings. The real moments on neptunium, and their order, may be quite different, or they may vanish.", "r²SCAN puts the filled 5f levels of neptunium too high and the empty ones too low, so the real gap may be much wider than r²SCAN's, as it was by 1.5 to 2 eV in our tests of three dioxides.", "With spin–orbit coupling a gap in r²SCAN+rVV10 is usually too narrow, so it needn't be nearer the real one than the gap without.", "r²SCAN+rVV10 can choose the wrong magnetic order, or give one to a crystal that really has none."], "caution": "The crystal's structure or ground state is in some doubt; see the notes after the results.", "structure": {"cell": {"a": 7.254, "b": 12.9, "c": 4.515, "beta": 127.38}, "sites": [["Np", "2a", 0, 0, 0], ["I", "4h", 0, 0.1664, 0.5], ["Br", "2d", 0, 0.5, 0.5]], "relaxed_in": "r²SCAN+rVV10", "starting_structure": "a calculated one from the Alexandria database"}, "ground_state": {"method": "r²SCAN+rVV10", "program": "dft", "energy_above_hull_meV_per_atom": 63, "magnetic_order": "ferromagnetic", "kind_of_order_is_decided_in_this_method": false}, "notes_on_the_results": {"notes": ["The calculation didn't finish.", "The remaining notes are on the crystal's structure and ground state.", "The crystal's relaxation began in space group P-1 with 4 atoms in the primitive cell, and ended within 0.03 Å of the higher symmetry of space group C2/m.", "The magnetic order is undecided, since the lowest states are too close to rank with confidence.", "The gap depends on the order: in r²SCAN+rVV10 and on the same k-points, another state, with opposed spins and no net moment, has a gap that is 0.11 eV wider."]}, "run_times": {"this_calculation": ["The learned potential PET-OMat, relaxations of a supercell with a vacancy (59 atoms, 1 defect position): 24 s on 16 vCPUs (AMD EPYC).", "r²SCAN+rVV10 relaxation in a fixed cell, with its SCF unconverged (59 atoms, 4 k-points, spin-polarised): 47 min on 16 vCPUs (Intel Xeon).", "r²SCAN+rVV10 relaxation in a fixed cell, unfinished (59 atoms, 4 k-points, spin-polarised): 5.0 h on 32 vCPUs (Intel Xeon).", "r²SCAN+rVV10 single point, 2 runs (4 atoms, spin-polarised): 7.5 min (60 k-points) and 10 min (120 k-points) on 4 vCPUs (Intel Xeon).", "Together these used 174 vCPU-hours."]}}